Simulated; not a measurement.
{"formula": "Sr2CoSbN", "space_group": "P4/mmm", "property": "magnetic moments under pressure", "method": {"name": "r²SCAN, from cells of slightly less and more volume with the shape and atoms relaxed, at 0 K", "program": "dft", "known_error": "In our tests of r²SCAN on three strongly magnetic metals, the net moment's fall with pressure was within 12% of the measured one in two of them, but three times too small in YFe₂, and in 29 crystals whose d ln m/d ln V was 1 or more, another meta-GGA found no magnetic order in half, and typically differed by a factor of two in the rest."}, "notes": ["The values leave out spin–orbit coupling.", "The remaining notes are on the crystal's structure and ground state.", "r²SCAN can give a metal moments that are too large, or that the real one lacks, and can choose the wrong order.", "r²SCAN puts the magnetic metals Cr, Fe and Co too low in energy beside many of their compounds, so this crystal's energy above the hull may be too high."], "caution": "Some of these results are doubtful; see the notes after them.", "structure": {"cell": {"a": 5.666, "c": 3.603}, "sites": [["Sr", "2e", 0, 0.5, 0.5], ["Co", "1a", 0, 0, 0], ["Sb", "1c", 0.5, 0.5, 0], ["N", "1b", 0, 0, 0.5]], "relaxed_in": "r²SCAN", "starting_structure": "a calculated one from the Alexandria database"}, "values": {"log_moment_slope_with_log_volume": 0.22, "hydrostatic_bulk_modulus_GPa": 58.5}, "ground_state": {"method": "r²SCAN", "program": "dft", "energy_above_hull_meV_per_atom": 71, "magnetic_order": "antiferromagnetic"}, "notes_on_the_results": {"notes": ["With 2% less and more volume (steps of 0.02 in ln V), and the shape and atoms relaxed, in the same magnetic order, the pressure changes by +1.21 and −1.13 GPa, which is a bulk modulus of 58.5 GPa. Each 1% of volume changes a by 0.43% and c by 0.13%.", "The integral of the spin density's size, which is 0.44 μB per atom, changes by −0.48% when squeezed and by +0.41% when stretched, so d ln m/d ln V is 0.22.", "Its elastic constants didn't settle whether the structure is mechanically stable, and these results are for it with its symmetry kept."]}, "run_times": {"this_property": ["r²SCAN relaxation in a fixed cell, 5 runs (10 atoms, 360 k-points, spin-polarised, 1 step): 7 to 20 s each on 16 vCPUs, summing to 65 s."]}}